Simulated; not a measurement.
{"formula": "C16H10AgClN2O4", "space_group": "Pc", "property": "surface energy and band edges", "of": {"face": "(1 0 0)", "terminations": ["half a plane of O, with O at 0.51 Å and O at 0.74 Å beneath it as cut", "half a plane of O, with H at 0.69 Å beneath it as cut"]}, "method": {"name": "r²SCAN+rVV10 on a slab", "program": "dft"}, "notes": ["The cut leaves half of one plane on each side, and a face that ends in a whole plane can have very different values.", "The cut breaks 1.4 O–Cl (1.44 Å) bonds per nm², for the two new faces together.", "The slab's two sides differ, so its energy and stress are their means, and any pair of numbers is in the order of the terminations.", "The slab is bare and stoichiometric. A learned potential (PET-OMat) chose its cut.", "The remaining notes are on the crystal's structure and ground state.", "r²SCAN+rVV10 puts Cu's and Ag's filled d levels too high, so such a compound's gap is typically 0.6 to 1.1 eV too narrow, and can close."], "caution": "Some of these results are doubtful; see the notes after them.", "values": {"mean_surface_energy_J_per_m2": null, "ionisation_energy_eV": null, "electron_affinity_eV": null}, "structure": {"cell": {"a": 10.566, "b": 5.348, "c": 13.404, "beta": 114.4}, "sites": [["Ag", "2a", -0.0028, 0.2005, -0.004], ["C", "2a", 0.083, 0.1431, 0.2394], ["C", "2a", 0.0957, 0.0141, 0.3331], ["C", "2a", 0.4632, 0.0365, 0.885], ["C", "2a", 0.4906, 0.1494, 0.4627], ["C", "2a", 0.5528, 0.4587, 0.1302], ["C", "2a", 0.5645, 0.2139, 0.8942], ["C", "2a", 0.5822, 0.2785, 0.2103], ["C", "2a", 0.6215, 0.1685, 0.5514], ["C", "2a", 0.6503, 0.3564, 0.6367], ["C", "2a", 0.6942, 0.1968, 0.9796], ["C", "2a", 0.7122, 0.2739, 0.2991], ["C", "2a", 0.7261, -0.0033, 0.557], ["C", "2a", 0.7795, 0.3557, 0.7293], ["C", "2a", 0.8098, 0.454, 0.3081], ["C", "2a", 0.8611, 0.0099, 0.648], ["C", "2a", 0.8813, 0.1663, 0.7383], ["O", "2a", 0.0567, 0.3464, 0.5822], ["O", "2a", 0.2142, 0.4564, 0.5055], ["O", "2a", 0.238, 0.0663, 0.5968], ["O", "2a", 0.2907, 0.4434, 0.6989], ["N", "2a", 0.9665, 0.1327, 0.1484], ["N", "2a", 0.9961, 0.139, 0.8325], ["H", "2a", 0.1669, 0.258, 0.2382], ["H", "2a", 0.1866, 0.034, 0.4095], ["H", "2a", 0.3624, 0.0485, 0.8167], ["H", "2a", 0.4091, 0.2802, 0.4554], ["H", "2a", 0.4526, 0.4534, 0.0614], ["H", "2a", 0.5044, 0.139, 0.2028], ["H", "2a", 0.5403, 0.3646, 0.8353], ["H", "2a", 0.737, 0.1279, 0.3603], ["H", "2a", 0.771, 0.3405, 0.9894], ["H", "2a", 0.9123, 0.443, 0.3749], ["Cl", "2a", 0.2015, 0.3289, 0.5966]], "relaxed_in": "r²SCAN+rVV10", "starting_structure": "a measured one from the Crystallography Open Database", "slab": {"atoms": 204, "thickness_A": 28.9, "surface_cell": {"a": 5.35, "b": 13.4, "gamma": 90.0}}}, "ground_state": {"method": "r²SCAN+rVV10", "program": "dft", "energy_above_hull_meV_per_atom": 489, "magnetic_order": "none"}, "notes_on_the_results": {"notes": ["As cut, the slab has an electric field inside, from a polar cut or from charge that passes between its sides, and it wasn't relaxed. Another termination of this face needn't have one. Such a field tilts a slab's levels, and makes its energy depend on its thickness. So its figures are unreliable, and none is given as a value.", "The remaining notes are on the crystal's structure and ground state.", "The crystal's relaxation moved far from the starting structure.", "Its volume ends 6% smaller than in the measured structure from which it began. The calculation leaves out thermal and zero-point expansion."], "on_the_method": {"known_error": "None applies, since it gives no value."}}, "run_times": {"this_property": ["The learned potential PET-OMat, first guess at the structure, which DFT may not use (68 atoms): 32 s on 4 vCPUs (AMD EPYC).", "The learned potential PET-OMat, screening and relaxations of candidate slabs, 9 runs: from 11 s (at most 128 atoms) to 17 min (at most 200 atoms, 6 faces) on 16 vCPUs (AMD EPYC), summing to 47 min.", "r²SCAN+rVV10 single point, 23 runs: from 19 s (68 atoms, 16 k-points) to 17 min (204 atoms, 55 k-points, cell with vacuum) on 16 vCPUs (Intel Xeon), summing to 90 min.", "r²SCAN+rVV10 relaxation in a fixed cell, 4 runs (cell with vacuum): from 97 s (136 atoms, 3 k-points, 14 steps) to 8.8 min (204 atoms, 3 k-points, 20 steps) on 16 vCPUs (Intel Xeon), summing to 23 min.", "r²SCAN+rVV10 single point with band energies, 4 runs: from 9 s (68 atoms, 12 k-points, bands at 1 k-point) to 11 min (204 atoms, 4 k-points, bands at 14 k-points, cell with vacuum) on 16 vCPUs, summing to 16 min.", "HSE06 single point with band energies (68 atoms, 18 k-points, bands at 1 k-point): 2.0 min on 32 vCPUs (Intel Xeon).", "HSE06 single point, 2 runs (136 atoms, cell with vacuum): 3.0 min (2 k-points) and 4.1 min (3 k-points) on 16 vCPUs (Intel Xeon).", "Together these used 50 vCPU-hours.", "These runs were for 6 cuts of its faces together."]}}